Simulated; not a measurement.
{"formula": "Tl2SnAs2O6", "space_group": "P-3m1", "property": "effective masses", "method": {"name": "r²SCAN+rVV10 without spin–orbit coupling or phonons, as the bare bands' conductivity masses, averaged over each edge's carriers at 300 K", "program": "The DFT code and BoltzTraP2 26.3.1", "known_error": "In our tests against HSE06 with spin–orbit coupling, r²SCAN's mean masses were 8% off for the electrons of 12 semiconductors and 13% off for the holes of nine, which were mostly too light."}, "notes": ["A carrier's mass is the harmonic mean over directions.", "The distance to the next band is the least at one k-point, among the states within 0.1 eV of the edge.", "Spin–orbit coupling on its heavy atoms can change the masses markedly.", "Coordinates of k are in the reciprocal axes of the conventional cell.", "The remaining notes are on the crystal's structure and ground state.", "The gap in r²SCAN+rVV10 is typically 20 to 30% too narrow, by our tests.", "With spin–orbit coupling a gap in r²SCAN+rVV10 is usually too narrow, so it needn't be nearer the real one than the gap without."], "caution": "Some of these results are doubtful; see the notes after them.", "values": {"electron_mass_mₑ": 0.71, "electron_masses_by_direction_mₑ": {"in the ab plane": 1.0, "along c": 0.44}, "electron_density_of_states_mass_mₑ": 2.0, "effective_density_of_conduction_states_at_300_K_per_cm3": 7e+19, "conduction_bottom_at": "M", "distance_to_the_next_conduction_band_eV": 0.99, "hole_mass_mₑ": 1.6, "hole_masses_by_direction_mₑ": {"in the ab plane": 6.0, "along c": 0.64}, "hole_density_of_states_mass_mₑ": 8.7, "effective_density_of_valence_states_at_300_K_per_cm3": 6.5e+20, "valence_top_at": "near k = (0.36, 0.28, 0)", "distance_to_the_next_valence_band_eV": 0.0}, "structure": {"cell": {"a": 5.566, "c": 6.802}, "sites": [["Tl", "2d", "1/3", "2/3", 0.3806], ["Sn", "1a", 0, 0, 0], ["As", "2d", "1/3", "2/3", 0.9332], ["O", "6i", 0.171, 0.829, 0.8125]], "relaxed_in": "r²SCAN+rVV10", "starting_structure": "a calculated one, made by putting other elements into a structure from the Materials Project or the Crystallography Open Database and relaxing it with the learned potential PET-OMat"}, "ground_state": {"method": "r²SCAN+rVV10", "program": "dft", "energy_above_hull_meV_per_atom": 17, "magnetic_order": "none"}, "notes_on_the_results": {"notes": ["HSE06 puts the valence top near k = (0, 0, 0.25), so the holes' masses may differ from these."]}, "run_times": {"this_property": ["r²SCAN+rVV10 single point with band energies, 2 runs (11 atoms, 4×4×4 k-mesh): 7 s (bands at 1 k-point) and 9 s (bands at 38 k-points) on 4 vCPUs.", "r²SCAN+rVV10 single point with band energies, 5 runs (11 atoms, 4×4×4 k-mesh): from 7 s (bands at 189 k-points) to 10 s (bands at 320 k-points) on 16 vCPUs, summing to 42 s.", "BoltzTraP2, band interpolation and Boltzmann transport (11 atoms, 3 bands, 724 irreducible k-points): 15 s on 4 vCPUs (Intel Xeon).", "Together these used 13 vCPU-minutes."]}}